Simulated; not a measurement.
{"formula": "V4GaGeN2", "space_group": "P-6m2", "property": "relaxed structure and formation energy", "method": {"name": "r²SCAN", "program": "dft", "known_error": "On magnetic metals in our tests, it missed measured formation enthalpies by 0.08 eV per atom and volumes by 2% on average. Its competing phases and elements may have used any of our builds. Put on one zero, their energies agreed within 0.13 meV per atom in nine of ten, but about one magnetic run in fifty ended in another state."}, "notes": ["A learned potential took the relaxation's first steps, and DFT finished it. No distortion of lower symmetry was looked for, except any that an order of spins or orbitals brings, so the crystal may be unstable against one.", "The hull is built from a list of measured and predicted phases of these elements, in the same method. Most of those were relaxed by a learned potential and then loosely by DFT, which in a few left the potential's cell as it was.", "In our tests the cohesive energies of 22 transition metals missed by 0.4 eV per atom on average, and a compound carries its elements' errors in proportion.", "The states at the Fermi level are averaged over about 0.1 eV.", "A label such as V1 counts that element's sites, in the structure's order.", "The formation energy is relative to bcc V, α-Ga, diamond Ge and N₂ molecules.", "Our list of phases has no other structure of this formula, so none was compared.", "r²SCAN can give a metal moments that are too large, or that the real one lacks, and can choose the wrong order."], "values": {"formation_energy_eV_per_atom": -0.829, "energy_above_hull_meV_per_atom": 45, "cohesive_energy_eV_per_atom": 5.2, "band_gap_eV": 0.0, "states_at_fermi_level_per_eV_per_atom": 0.51, "unenhanced_sommerfeld_coefficient_mJ_per_K2_per_mol_of_atoms": 1.19, "density_g_per_cm3": 6.57, "volume_Å3_per_atom": 11.82, "magnetic_order": "ferrimagnetic", "kind_of_order_is_decided_in_this_method": true, "net_moment_μB_per_formula_unit": 0.29, "dimensions_of_bonding": 3, "is_polar": false, "nearest_neighbours_Å": {"V–N": 2.01, "V–Ge": 2.65, "V–Ga": 2.7}, "neighbours": {"V1": "3 N at 2.01 Å, 3 Ge at 2.65 Å and 9 V (3 at 2.70 and 6 at 2.97 Å)", "V2": "3 N at 2.01 Å, 3 Ga at 2.70 Å and 9 V (3 at 2.70 and 6 at 2.97 Å)", "Ga": "6 V at 2.70 Å and 6 Ga at 2.97 Å [anticuboctahedron]", "Ge": "6 V at 2.65 Å and 6 Ge at 2.97 Å [anticuboctahedron]", "N": "6 V at 2.01 Å [NV₆ octahedron, angles 85 to 95°]"}, "lowest_mixture_of_other_formulas": [{"formula": "VN", "space_group": "P-6m2", "share_of_atoms": 0.433, "formation_energy_eV_per_atom": -1.355, "structure_is_from": "the Materials Project"}, {"formula": "V10Ge6N", "space_group": "P-31m", "share_of_atoms": 0.354, "formation_energy_eV_per_atom": -0.543, "structure_is_by_analogy": true}, {"formula": "V2Ga5", "space_group": "P4/mbm", "share_of_atoms": 0.175, "formation_energy_eV_per_atom": -0.305, "structure_is_from": "the Materials Project"}, {"formula": "V2N", "space_group": "P-31m", "share_of_atoms": 0.037, "formation_energy_eV_per_atom": -1.094, "structure_is_from": "the Materials Project"}], "energy_above_that_mixture_meV_per_atom": 45}, "structure": {"cell": {"a": 2.967, "c": 12.403}, "sites": [["V", "2g", 0, 0, 0.3371], ["V", "2h", "1/3", "2/3", 0.1684], ["Ga", "1a", 0, 0, 0], ["Ge", "1d", "1/3", "2/3", 0.5], ["N", "2i", "2/3", "1/3", 0.2525]], "relaxed_in": "r²SCAN", "before_relaxation": {"source": "a calculated one from the Open Quantum Materials Database", "space_group": "P-6m2", "cell": {"a": 2.955, "c": 12.372}, "sites": [["V", "2g", 0, 0, 0.3381], ["V", "2h", "1/3", "2/3", 0.1682], ["Ga", "1a", 0, 0, 0], ["Ge", "1d", "1/3", "2/3", 0.5], ["N", "2i", "2/3", "1/3", 0.2523]]}}, "notes_on_the_results": {"notes": ["Through its 3 N, each V shares edges with 3 V, and corners with 9 V (V–N–V 95 to 180°). That count leaves out Ga and Ge."]}, "run_times": {"relaxation_and_ground_state": ["The learned potential PET-OMat, first guess at the structure, which DFT may not use (8 atoms): 9 s on 4 vCPUs (AMD EPYC).", "r²SCAN single point (8 atoms, 128 k-points, spin-polarised): 38 s on 4 vCPUs (AMD EPYC).", "r²SCAN relaxation, 5 runs (spin-polarised): from 13 s (8 atoms, 507 k-points, 6 steps) to 58 s (16 atoms, 216 k-points, 11 steps) on 16 vCPUs (AMD EPYC), summing to 2.2 min.", "r²SCAN single point, 12 runs: from 9 s (8 atoms, 676 k-points, light settings) to 1.9 min (16 atoms, 338 k-points, spin-polarised, light settings) on 4 vCPUs, summing to 6.3 min.", "r²SCAN single point, 9 runs (16 atoms, spin-polarised): from 18 s to 38 s (both of those: 392 k-points, light settings) on 16 vCPUs (AMD EPYC), summing to 3.8 min.", "r²SCAN single point with band energies (8 atoms, 1,156 k-points, bands at 216 k-points, spin-polarised): 18 s on 16 vCPUs (AMD EPYC).", "Together these used 2.2 vCPU-hours."]}}